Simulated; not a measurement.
{"formula": "TiNBr", "space_group": "Pmmn", "property": "electronic permittivity and Born charges", "method": {"name": "HSE06 perturbation theory, with the ions held, on the structure from r²SCAN+rVV10", "program": "dft", "known_error": "In our tests of HSE06 on 19 crystals without moments, the electronic permittivity was typically 2% from the measured one, and at worst 35% too low."}, "notes": ["The indices and the reflectance, at normal incidence, hold well below the gap and above the vibrations, and the polarisability is by Clausius and Mossotti's relation. A single permittivity is a mean over directions, and the single index and the reflectance follow from the mean electronic permittivity. The principal indices are listed lowest first, and the birefringence is their spread.", "Tensors have x along a and y in the plane of a and b, and a Born tensor is that of the atom at its site's listed position, with a row for each direction of the field.", "The structure's stability wasn't tested in HSE06."], "caution": "Some of these results are doubtful; see the notes after them.", "structure": {"origin_choice": 2, "cell": {"a": 3.354, "b": 3.913, "c": 8.333}, "sites": [["Ti", "2a", 0.25, 0.25, 0.0903], ["N", "2b", 0.25, 0.75, 0.041], ["Br", "2b", 0.25, 0.75, 0.6718]], "relaxed_in": "r²SCAN+rVV10", "starting_structure": "a measured one from the Crystallography Open Database"}, "values": {"electronic_permittivity": 6.68, "refractive_index": 2.58, "principal_refractive_indices": [2.109, 2.676, 2.904], "birefringence": 0.795, "reflectance_below_the_gap": 0.195, "electronic_polarisability_Å3_per_formula_unit": 8.54, "electronic_permittivity_tensor": [[8.43, 0, 0], [0, 7.16, 0], [0, 0, 4.45]], "born_charges_e": [{"site": "Ti", "mean": 5.25, "tensor": [[7.15, 0, 0], [0, 6.34, 0], [0, 0, 2.26]]}, {"site": "N", "mean": -4.19, "tensor": [[-5.28, 0, 0], [0, -6.0, 0], [0, 0, -1.29]]}, {"site": "Br", "mean": -1.06, "tensor": [[-1.87, 0, 0], [0, -0.34, 0], [0, 0, -0.96]]}]}, "ground_state": {"method": "r²SCAN+rVV10", "program": "dft", "energy_above_hull_meV_per_atom": 0, "magnetic_order": "none"}, "notes_on_the_results": {"notes": ["Light that passes straight through the layers has indices of 2.676 and 2.904, which differ by 0.228.", "Where the gap without exact exchange is narrow or closed, as it is here, HSE06's electronic permittivity can be far off.", "The remaining notes are on the crystal's structure and ground state.", "At its size, the gap in r²SCAN+rVV10 is typically 20 to 40% too narrow, by our tests, and can be under half the real one."]}, "run_times": {"this_property": ["HSE06 single point (6 atoms, 80 k-points): 7 s on 16 vCPUs (AMD EPYC).", "HSE06 DFPT permittivity and Born charges with their ground state (6 atoms, 80 k-points, 480-point k-mesh for the field's response in a reduced basis, 896-point k-mesh for the sum of the electric susceptibility, 24-point k-mesh for the exact exchange in that response): 8.2 min on 32 vCPUs (AMD EPYC).", "Together these used 4.4 vCPU-hours."]}}